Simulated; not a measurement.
{"fragment": "CH3O", "formula": "CH3O", "covered_by": "PhEt*, 3 in the cell, or 1.8 a nm²", "abbreviations": {"PhEt": "ethylbenzene, C8H10"}, "face": "Ru(10-15)", "about": "Part of a network of reactions for the thermal atomic layer deposition of Ru on itself. The slab was cut from the crystal at rev-vdW-DF2's lattice (a = 2.711, c = 4.276 Å), and is 7.2 Å thick, with its lowest 50% of atoms held. It has narrow (0001) terraces, between steps of both close-packed sorts. In rev-vdW-DF2's tests of this slab with Cl, CO and an adatom, a finer k-mesh than the energies' moved an energy of adsorption by up to 0.01 eV (0.6%), a wider cell (where the site was the same) by 0.01 eV (0.6%), and more held layers by 0.13 eV (7.0%), where the percentages are of those energies' mean size.", "method": "Plane-wave PAW DFT in our DFT code. rev-vdW-DF2 made the structures and vibrations, from starts that learned potentials proposed, and r²SCAN+rVV10, optB88-vdW and RPBE are single points on those structures. optB88-vdW is close kin to rev-vdW-DF2, so their agreement shows little. RPBE has no dispersion, so it binds large fragments too weakly, to the slab and to each other. A star marks what is adsorbed. Energies are electronic, with no zero-point energy unless they say so. PET-MAD ran with D3 dispersion. The slab is Ru100, with its lowest 50 atoms held, in a cell of 1.69 nm² by 25 Å, with a dipole correction. Its k-mesh is 2×2 shifted for structures and 2×2 shifted for energies, which are extrapolated from a Gaussian smearing of 0.2 eV. Each energy had a search for lower electronic states. rev-vdW-DF2's also tested for a magnet, and the other methods have spin only where it found one. In a bond or a structure the slab's atoms are marked (s) and the layer's (l), and z is from the slab's highest atom under the layer alone. Atoms count as bonded within 1.22 times the sum of their covalent radii plus 0.1 Å, and hollows of different stacking aren't told apart. Wavenumbers are with the slab held still, so by the reduced mass the stretch of a bond to one of its atoms is too low, by up to about half where that atom is much the lighter. The layer is held still too, so the stretch of a heavy atom's bond to one of its light atoms can be several times too low. The layer's copies are spectators, and whatever the equation names is added to them. Every structure has that same count, which stay whole on the slab but are arranged anew, and its energy is taken against the layer alone, as its own search arranged it, which needn't be the lowest way. What is added can squeeze the spectators into the rest of a small cell, which can cost more than on a wide face at this coverage. Only a metal atom that is added, bare or in a complex, may bond to spectators, and not if one of its ligands is their like. Any other bond to one counts as another species, and so as another step. Whether such a layer would form, or last at a process's temperature, isn't tested here.", "the_layer_alone_in_rev-vdW-DF2": {"copies_by_their_bonds": {"C to 1 Ru (×6)": 2, "C to 1 Ru (×5)": 1}}, "known_errors": ["Against 9 binding energies of H, O and small molecules on Ru, Rh and Ir, derived from measurements, the mean absolute error was 0.33 eV (29% of the mean size) in rev-vdW-DF2, 0.49 (43%) in r²SCAN+rVV10, 0.33 (29%) in optB88-vdW and 0.29 (25%) in RPBE. In rev-vdW-DF2, all of them were too strong. RPBE's error is mostly that of NH₃ and two alkanes, which it binds too weakly or not at all. In rev-vdW-DF2, 7 differences between them of over 0.2 eV (0.61 on average) were 25% off, and 100% had the right sign. So rev-vdW-DF2 missed our pass mark (0.2 eV and 25%, with differences under 50% off and 85% right in sign). Trends between faces are barely tested. No measured case had a halogen, a precursor or a large ligand, or was on Mo or a compound.", "That check is of clean faces. Among spectators only two values were checked, water's binding among O on Ru and CO's barrier to burning among O on Rh (with 0.44 of a layer, against the measured 0.5), and the mean absolute error was 0.18 eV (20% of the mean size) in rev-vdW-DF2, 0.33 (37%) in r²SCAN+rVV10, 0.18 (21%) in optB88-vdW and 0.27 (30%) in RPBE. These are too few for a pass.", "A lower arrangement may exist. A fragment that is no step's reactant has seldom had such a start.", "Of 161 random states and tops on covered faces, a search twice as long from another seed found one lower by over 0.1 eV for 29 (18%), by 1.12 eV at most, and only a higher one for 25. It found one for 1 of the 2 that had none.", "In 14 random cases with no spin in the narrower cells, VASP's r²SCAN+rVV10 gave the saddles' heights over their two ends within 0.008 eV of this program's on average (1.0% of their mean size), and 0.04 eV at worst."], "search": "The learned potential PET-MAD relaxed 66 starts, and then 32 changes to the lowest. Some were set aside, as it bonded to a spectator (3 starts); it broke up (1 start). Another learned potential relaxed the lowest again. DFT relaxed 4 of the proposed structures.", "reaction": "CH4(g) + H2O(g) → CH3O* + 1.5 H2(g)", "its_energy_eV": {"covered": {"rev-vdW-DF2": 0.09, "r²SCAN+rVV10": 0.07, "optB88-vdW": -0.03, "RPBE": 0.96, "range": "0.99 eV, 344% of their mean size (0.12 eV without RPBE)", "signs": "too near zero to tell"}, "clean": {"rev-vdW-DF2": -0.03, "r²SCAN+rVV10": -0.05, "optB88-vdW": -0.11, "RPBE": 0.65}}, "rise_from_the_clean_face_eV": {"rev-vdW-DF2": 0.12, "r²SCAN+rVV10": 0.12, "optB88-vdW": 0.08, "RPBE": 0.31, "range": "0.23 eV, 146% of their mean size (0.04 eV without RPBE)", "signs": "agree"}, "in_rev-vdW-DF2": {"bonded": "O to 2 Ru", "bonded_on_the_clean_face": "O to 2 Ru", "bonds_to_the_slab_Å": {"O5–Ru(s)": [2.09, 2.09]}, "own_bonds_Å": {"C1–H2": 1.1, "C1–H3": 1.1, "C1–H4": 1.1, "C1–O5": 1.43}, "bader_charge_e": -0.52, "bader_charges_e": {"C1": 0.49, "H2": 0.01, "H3": 0.01, "H4": -0.0, "O5": -1.03}, "work_function_eV": {"the_layer_alone": 3.6, "with_it": 3.5}, "wavenumbers_cm-1": "63 124 148 193 312 344 988 1117 1125 1400 1423 1426 2876 2942 2956", "to_the_nearest_spectators_Å": ["H4–H(l) 2.39", "H3–H(l) 2.79", "O5–H(l) 2.86"], "structure_Å": "C1 0.00 0.00 2.67; H2 0.94 0.50 2.36; H3 0.25 -0.89 3.27; H4 -0.60 0.69 3.30; O5 -0.77 -0.39 1.54; Ru(s) 0.00 -1.54 -0.03; Ru(s) -1.30 0.88 -0.03; H(l) -1.23 2.78 2.31; H(l) -0.64 -3.53 3.15; H(l) -3.63 -0.31 1.49"}, "notes": ["Some of the clean face's values are from a cell of another width."], "run_times": ["a search for a fragment's layers with the learned potential PET-MAD (190 atoms): 4,506 s on 16 vCPUs (AMD EPYC).", "anneals by molecular dynamics, and relaxations with a learned potential, and not DFT (154 atoms): 36 s on one shared H100.", "relaxations with a learned potential, and not DFT, 2 runs (154 to 159 atoms): 2 s each on one shared H100.", "rev-vdW-DF2 relaxation of a slab in our DFT code, 8 runs (154 to 159 atoms): 406 to 1,768 s each on 16 vCPUs (AMD EPYC, Intel Xeon).", "rev-vdW-DF2 single point on a slab in our DFT code, with a search for lower electronic states, 4 runs (154 to 159 atoms): 62 to 994 s each on 16 vCPUs (AMD EPYC, Intel Xeon).", "a search for a fragment's poses with the learned potential PET-MAD (105 atoms): 179 s on 16 vCPUs (AMD EPYC).", "a search for a fragment's poses among spectators with the learned potential PET-MAD (159 atoms): 682 s on 16 vCPUs (Intel Xeon).", "r²SCAN+rVV10 single point on a slab in our DFT code, with a search for lower electronic states, 2 runs (154 to 159 atoms): 461 to 526 s each on 16 vCPUs (AMD EPYC, Intel Xeon).", "optB88-vdW single point on a slab in our DFT code, with a search for lower electronic states, 2 runs (154 to 159 atoms): 121 to 122 s each on 16 vCPUs (AMD EPYC, Intel Xeon).", "RPBE single point on a slab in our DFT code, with a search for lower electronic states, 2 runs (154 to 159 atoms): 104 to 196 s each on 16 vCPUs (Intel Xeon).", "rev-vdW-DF2 force constants of an adsorbate by finite differences in our DFT code (159 atoms): 3,113 s on 16 vCPUs (Intel Xeon)."]}